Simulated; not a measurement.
{"formula": "Zr3O3N2", "space_group": "Cmcm", "property": "point defect", "of": {"defect": "Zr vacancy", "site": ["Zr", "4c", 0, 0.1909, 0.25]}, "method": {"name": "HSE06 supercell at one k-point, with the atoms held where r²SCAN left them after a search in PBEsol, and corrected for its size", "program": "VASP 6.6.1, with our DFT code for the band gap and the permittivities, and pydefect 0.10.1 for the correction"}, "notes": ["At a charge of −2 or above, the vacancy's holes can bond the anions around it in many ways. So further starting structures brought those anions together, or moved one towards the empty site. The most promising new structures, if any, were also relaxed in r²SCAN, and count where it finds them clearly lower. A still lower one isn't ruled out.", "Only the nearest neighbours are listed, so longer bonds may be left out.", "The remaining notes are on the crystal's structure and ground state.", "The gap in r²SCAN is typically 20 to 30% too narrow, by our tests."], "caution": "Some of these results are doubtful; see the notes after them.", "structure": {"cell": {"a": 4.048, "b": 10.643, "c": 10.646}, "sites": [["Zr", "4c", 0, 0.1909, 0.25], ["Zr", "8f", 0, 0.1434, 0.5577], ["O", "4c", 0, 0.753, 0.25], ["O", "8f", 0, 0.0436, 0.1156], ["N", "8f", 0, 0.2987, 0.0789]], "relaxed_in": "r²SCAN", "starting_structure": "a calculated one from the Materials Project"}, "values": {"host_band_gap_eV": 4.08, "stable_charges": [2, 1, 0, -4], "transition_levels": [{"charges": "+2/+1", "above_valence_band_eV": 1.69, "below_conduction_band_eV": 2.39}, {"charges": "+1/0", "above_valence_band_eV": 1.93, "below_conduction_band_eV": 2.15}, {"charges": "0/-4", "above_valence_band_eV": 2.36, "below_conduction_band_eV": 1.72}]}, "ground_state": {"method": "r²SCAN", "program": "our DFT code", "energy_above_hull_meV_per_atom": 7, "magnetic_order": "none"}, "notes_on_the_results": {"notes": ["Charges from +2 to −4 were calculated, in a supercell of 80 atoms whose images lie 10.6 Å apart. There, at one mean-value k-point, away from Γ, VASP relaxed 64 defect structures with PBEsol, and then, with r²SCAN, the best at each charge that the defect held. A relaxation stops, often at its first step in the second functional, once it is predicted to gain under 4 meV more in the first or 8 meV in the second, and that gain is counted. One that runs out of steps may have up to 50 meV left. The size correction (after Kumagai and Oba) uses a static permittivity of 13 to 25 by axis. Of two sites it is on the one that is lowest at a charge of −4, by 0.29 eV in PBEsol. Its other charges were started only there, and on another site its levels may differ.", "VASP then ran HSE06 on seven of the defect's structures and on the perfect cell, with the atoms held. Those are the states that were stable in r²SCAN or might become so, and the hybrid hasn't tested any other charge. The valence-band top is the perfect cell's highest level, moved by r²SCAN's step from its k-point to the true top, and the gap of 4.1 eV is HSE06's by our DFT code.", "As the Fermi level rises through the gap, the defect's charge goes from +2 to +1, then 0, then −4. (+2/+1) lies 1.69 eV above the valence-band top and 2.39 eV below the conduction-band bottom. (+1/0) lies 1.93 eV above the valence-band top and 2.15 eV below the conduction-band bottom. (0/−4) lies 2.36 eV above the valence-band top and 1.72 eV below the conduction-band bottom. It takes more than one electron at once (negative U), and there the charge −1 lies 0.30 eV higher, −2 lies 1.51 eV higher and −3 lies 0.75 eV higher.", "Counting from the valence-band top, the study from r²SCAN's energies, in the same gap, has (+2/+1) at 1.66 eV; (+1/0) at 1.92 eV; (0/−4) at 2.26 eV.", "At a charge of −4, its 4 nearest O (at first 2.13 Å away) move about 0.2 Å outwards, and its 2 nearest N (at first 2.15 Å away) move about 0.25 Å outwards. At a charge of 0, one N atom nearby moves 3.2 Å, into the empty site, and then has 1 N at 1.23 Å. At a charge of +1, with one unpaired electron and 72% of the atoms' spin on two N, one N atom nearby moves 2.9 Å, into the empty site, and then has 1 N at 1.18 Å. At a charge of +2, one O atom nearby moves 2.7 Å, and then has 3 Zr at 2.08 to 2.14 Å, and two N have formed a bond of 1.12 Å.", "At a charge of +2, HSE06 leaves a force of 1.7 eV/Å, net of any in the perfect cell, on an atom, so that state might gain up to some tenths of an eV by relaxing.", "HSE06 often makes so wide a gap too narrow, by a few tenths of an eV or, in the widest, by over 2 eV, so levels may lie further from one edge or both than is given, and one just inside the true gap may be missed.", "Another form of this crystal is 4 meV per atom lower, so this one may be unstable to a distortion that this supercell can't hold."], "on_the_method": {"known_error": "This sort of defect wasn't checked systematically, but donors' levels deeper than 0.1 eV were 0.3 eV from measured ones on average, and anion vacancies' 0.5 eV."}}, "run_times": {"this_property": ["Our DFT code, r²SCAN single point (16 atoms, 48 k-points): 5 s on 4 vCPUs (AMD EPYC 9R45).", "Our DFT code, HSE06 single point with band energies (16 atoms, 24 k-points, bands at 2 k-points): 43 s on 16 vCPUs (Intel Xeon).", "Our DFT code, r²SCAN single point with band energies (16 atoms, 96 k-points, bands at 4 k-points): 10 s on 4 vCPUs (AMD EPYC 9R45).", "Our DFT code, r²SCAN DFPT Γ-point phonons, permittivity and Born charges with their ground state (16 atoms, 48 k-points, further k-points of its own for the field's response): 45 s on 16 vCPUs (AMD EPYC).", "pydefect, finite-size charge corrections, 58 runs: 2 to 4 s each on 4 vCPUs, summing to 2.2 min.", "Its runs, timed or not, include those on the perfect crystal, and the semilocal search for the defect's structures."]}}